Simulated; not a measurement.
{"formula": "LaAgO3", "space_group": "R-3c", "property": "Bader charges", "method": {"name": "r²SCAN, with Bader's analysis of the density", "program": "our DFT code", "known_error": "In our tests on over 100 crystals, our DFT code's and VASP's mean charges of an element differed by 0.01 e in the median, and by about 0.3 e at most, in perchlorates, where our DFT code's match a calculation with all the electrons."}, "notes": ["A Bader charge is not an oxidation state: in a salt it's usually smaller, and in an alloy it also counts how the atoms share the space.", "Our own script averages the atoms' charges, and gives any maximum of the density on a bond between two like atoms of a non-metal or metalloid to those atoms.", "Electrons between the atoms, as in an electride, count as an atom's unless the density has a maximum there.", "The remaining notes are on the crystal's structure and ground state.", "Without a U, r²SCAN can turn an insulating oxide or halide with moments into a metal.", "r²SCAN can give a metal moments that are too large, or that the real one lacks, and can choose the wrong order."], "caution": "The crystal's structure or ground state is in some doubt; see the notes after the results.", "values": {"mean_charges_e": {"Ag": 1.19, "La": 2.17, "O": -1.12}, "mean_basin_volumes_Å3": {"Ag": 11.9, "La": 18.5, "O": 12.3}}, "structure": {"cell": {"a": 5.878, "c": 13.51}, "sites": [["Ag", "6b", 0, 0, 0], ["La", "6a", 0, 0, 0.25], ["O", "18e", 0.4049, 0, 0.25]], "relaxed_in": "r²SCAN", "starting_structure": "a calculated one from the Materials Project"}, "ground_state": {"method": "r²SCAN", "program": "our DFT code", "energy_above_hull_meV_per_atom": 121, "magnetic_order": "antiferromagnetic", "kind_of_order_is_decided_in_this_method": false}, "notes_on_the_results": {"notes": ["The remaining notes are on the crystal's structure and ground state.", "The crystal's relaxation began in space group R3c with 10 atoms in the primitive cell, and ended within 0.03 Å of the higher symmetry of space group R-3c.", "The crystal lies 121 meV per atom above another structure of this formula, one built by analogy with a form of LaAuO₃, in space group Pbcm.", "The magnetic order is undecided, since the lowest states are too close to rank with confidence."]}, "run_times": {"this_property": ["Our DFT code, r²SCAN single point with Bader charges (10 atoms, 9×9×9 k-mesh, spin-polarised): 39 s on 16 vCPUs (AMD EPYC)."]}}